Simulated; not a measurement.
{"formula": "CeCrS3", "space_group": "Pnma", "property": "lattice thermal conductivity", "of": {"temperature_K": 600}, "method": {"name": "the phonons' Boltzmann equation with three-phonon, four-phonon and isotope scattering but none by spins, and wave-like tunnelling between branches, on forces from r²SCAN", "program": "The DFT code, phono3py 4.13 and FourPhonon 1.3, with our own scripts for the force constants", "known_error": "In our test of r²SCAN near 300 K on 44 crystals that are bonded in three dimensions, it lay typically 13% above single crystals' measured values and 50% above polycrystals', and one in ten was off by a factor of 2. None of those was a metal or a magnet, or held hydrogen."}, "notes": ["The conductivity is a mean over directions, for the perfect lattice as it is at 0 K, whether or not that survives to this temperature.", "The force constants were fitted to the forces in 36 randomly displaced supercells, without the long-range forces of Born charges, for which the crystal's gap in r²SCAN is too narrow.", "The strongest bonds set the cubic forces' share, which says little of a loosely held atom.", "The carriers' medians are weighted by the heat that each mode carries, and that of the free path needn't be the product of the other two. These medians follow whichever modes still carry the heat, so more scattering can raise them.", "The carriers' speed along a direction is only its part that way, and the figures that name no direction are of the mean.", "Branches are counted from the lowest at each wavevector.", "The phonons' mesh has 273 wavevectors, and a listed mode's share of the heat is that of all its equivalent wavevectors together. The modes nearest Γ also stand for the longer waves that the mesh misses, so their shares, and those of the lowest frequencies, depend on the mesh.", "Tunnelling between branches is in the conductivity, and is left out of the shares of the heat and of the medians.", "An element's sites are numbered in the order in which the structure lists them.", "The heat capacity and the diffusivity too are the vibrations' alone.", "Wavevectors q are in the reciprocal axes of the conventional cell.", "The remaining notes are on the crystal's structure and ground state.", "The measured crystal that matches it was made under high pressure, and may be only metastable at normal pressure.", "r²SCAN leaves the 4f electron of trivalent Ce at the Fermi level, which can make an insulator a metal. A partly filled 4f shell has several states in r²SCAN, and a calculation can end in one that is up to 0.1 eV per atom above the lowest.", "Beside the open 4f shell of trivalent Ce, Eu or Yb, the gap in r²SCAN usually opens at the 4f levels, and was 4 to 8 times too narrow in our tests on five oxides.", "r²SCAN can choose the wrong magnetic order, or give one to a crystal that really has none."], "caution": "Some of these results are doubtful; see the notes after them.", "structure": {"cell": {"a": 7.835, "b": 3.785, "c": 13.116}, "sites": [["Ce", "4c", 0.0868, 0.25, 0.1716], ["Cr", "4c", 0.3417, 0.25, 0.9475], ["S", "4c", 0.1963, 0.25, 0.7881], ["S", "4c", 0.3367, 0.25, 0.506], ["S", "4c", 0.4852, 0.25, 0.1073]], "relaxed_in": "r²SCAN", "starting_structure": "a measured one from the Crystallography Open Database"}, "values": {"conductivity_W_per_m_K": 2.3, "conductivity_by_axis_W_per_m_K": {"a": 1.4, "b": 3.8, "c": 1.6}, "isotopically_pure_conductivity_W_per_m_K": 2.3, "conductivity_in_100_nm_grains_W_per_m_K": 1.9, "conductivity_by_axis_within_one_100_nm_grain_W_per_m_K": {"a": 1.1, "b": 3.2, "c": 1.3}, "frequency_below_which_heat_is_carried_in_100_nm_grains_cm-1": {"50%": 76, "90%": 189}, "percent_of_heat_by_the_lowest_three_branches_in_100_nm_grains": 39, "lattice_thermal_diffusivity_mm2_per_s": 1.1, "isochoric_heat_capacity_MJ_per_m3_K": 2.08, "heat_carriers": {"median_free_path_nm": 13, "median_speed_km_per_s": 2.6, "median_lifetime_ps": 4.4, "percent_of_heat_capacity_that_carries_half_the_heat": 1.1}, "heat_carriers_along_the_best_direction": {"median_speed_km_per_s": 1.9, "median_lifetime_ps": 2.9, "percent_of_heat_capacity_that_carries_half_the_heat": 2.4}, "heat_carriers_along_the_worst_direction": {"median_speed_km_per_s": 1.9, "median_lifetime_ps": 7.0, "percent_of_heat_capacity_that_carries_half_the_heat": 0.3}, "frequency_below_which_heat_is_carried_cm-1": {"50%": 62, "90%": 176}, "percent_of_heat_by_frequency_cm-1": {"0 to 50": 35, "50 to 75": 22, "75 to 100": 10, "100 to 125": 9, "125 to 150": 8, "150 to 175": 5, "175 to 200": 3, "200 to 225": 1, "225 to 250": 1, "over 250": 5}, "percent_of_heat_by_branch": {"1": 17, "2": 15, "3": 15, "4": 6, "5": 10, "6": 1, "7 to 60": 36}, "modes_that_carry_the_most_heat": [{"branch": 3, "at": "q = (0, 1/13, 0)", "equivalent_wavevectors": 2, "frequency_cm-1": 39, "speed_km_per_s": 5.7, "lifetime_ps": 21, "percent_of_heat": 4.4}, {"branch": 3, "at": "q = (0, 0, 1/3)", "equivalent_wavevectors": 2, "frequency_cm-1": 47, "speed_km_per_s": 5.3, "lifetime_ps": 11, "percent_of_heat": 2.8}, {"branch": 5, "at": "q = (1/7, 0, 1/3)", "equivalent_wavevectors": 4, "frequency_cm-1": 56, "speed_km_per_s": 4.9, "lifetime_ps": 7.7, "percent_of_heat": 2.5}, {"branch": 3, "at": "q = (1/7, 0, 0)", "equivalent_wavevectors": 2, "frequency_cm-1": 28, "speed_km_per_s": 4.5, "lifetime_ps": 20, "percent_of_heat": 2.2}, {"branch": 2, "at": "q = (1/7, 1/13, 1/3)", "equivalent_wavevectors": 8, "frequency_cm-1": 41, "speed_km_per_s": 3.1, "lifetime_ps": 9.6, "percent_of_heat": 2.1}, {"branch": 3, "at": "q = (1/7, 1/13, 0)", "equivalent_wavevectors": 4, "frequency_cm-1": 51, "speed_km_per_s": 5.1, "lifetime_ps": 7.1, "percent_of_heat": 2.0}, {"branch": 5, "at": "q = (0, 1/13, 1/3)", "equivalent_wavevectors": 4, "frequency_cm-1": 59, "speed_km_per_s": 5.0, "lifetime_ps": 6.2, "percent_of_heat": 2.0}, {"branch": 1, "at": "q = (1/7, 1/13, 0)", "equivalent_wavevectors": 4, "frequency_cm-1": 26, "speed_km_per_s": 2.8, "lifetime_ps": 22, "percent_of_heat": 2.0}], "heat_capacity_weighted_anharmonic_linewidth_percent_of_frequency": 2.4, "cubic_forces_at_classical_thermal_displacements_percent_of_harmonic": 22, "four_phonon_percent_of_heat_carrying_phonons_scattering": 9, "tunnelling_percent_of_conductivity": 10}, "ground_state": {"method": "r²SCAN", "program": "dft", "energy_above_hull_meV_per_atom": 0, "magnetic_order": "ferrimagnetic", "kind_of_order_is_decided_in_this_method": false}, "notes_on_the_results": {"notes": ["The forces are those of the ferrimagnetic state that was calculated, at 0 K. Its spins then have less symmetry than the crystal, so the fit averages the force constants over their domains, and misses the harmonic forces by 1.9%. Heat that the spins carry is left out, and so is their scattering of phonons. That scattering would lower the lattice's part, above all where the spins are disordered. In our test at 300 K, MnF₂, MnO and MnTe, and NiO and Fe₂O₃ with a U, came out at 0.7 to 1.4 times their measured conductivities, but Cr₂O₃ at 3.4 times.", "The conductivity would be 10% higher without four-phonon scattering, and unchanged in the relaxation-time approximation.", "Our own correction for the longest sound waves, which phono3py's mesh samples poorly, gives 13% of the conductivity.", "The grains' walls are taken to scatter every phonon. The conductivity in grains includes 0.23 W/(m K) of tunnelling, which was calculated again with the walls' scattering added to the modes' widths. The values by axis within one grain include tunnelling.", "Tunnelling isn't calculated again for the mean values without four-phonon scattering and with one isotope of each element, but is held at 0.23 W/(m K).", "By the fitted force constants, the lowest optical mode at Γ is 60 cm⁻¹, moving the atoms mostly along a, with 91% of its kinetic energy on Ce; and the lowest mode of the waves that double the cell, at q = (0, 0, 1/2), is 39 cm⁻¹, moving the atoms mostly along a, with 59% of its kinetic energy on Ce, 27% on S (10% on S1) and 14% on Cr. Under 40 cm⁻¹ the fit can be off by tens of cm⁻¹, and can hide a weak instability. A mode can be low because its atoms are heavy, so these shares needn't show which atom is held most loosely.", "The fitted force constants give no imaginary phonon.", "Its stability wasn't tested further by a spectrum from frozen waves.", "The remaining notes are on the crystal's structure and ground state.", "The magnetic order is undecided, since the lowest states are too close to rank with confidence.", "Relaxing the crystal in its magnetic order failed or led to another order, so its structure is not its own minimum.", "A distortion to a lower symmetry shifts atoms by up to 0.02 Å, which is averaged out in the structure that is given."]}, "run_times": {"this_property": ["Drawing of randomly displaced supercells: 3 s on 4 vCPUs (AMD EPYC).", "r²SCAN single point, 32 runs (spin-polarised): from 6.8 min (120 atoms, 12 k-points) to 24 min (200 atoms, 8 k-points) on 16 vCPUs, summing to 8.9 h.", "r²SCAN single point, 8 runs (spin-polarised): from 9.5 min (200 atoms, 6 k-points) to 30 min (200 atoms, 16 k-points) on 32 vCPUs, summing to 2.6 h.", "phono3py and FourPhonon, phonon Boltzmann transport with three-phonon scattering and randomly sampled four-phonon processes, after a fit of force constants to given forces (20 atoms, 273 three-phonon q-points): 5.1 min on 16 vCPUs (AMD EPYC).", "Together these used 228 vCPU-hours."]}}